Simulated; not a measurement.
{"formula": "Re3Se4Cl", "space_group": "P-1", "property": "orbital make-up of the electronic states", "method": {"name": "r²SCAN+rVV10, with Löwdin's projections of the states", "program": "our DFT code", "known_error": "In our tests on 61 crystals, our DFT code and VASP agreed within 0.05 eV on a centre and 1 point on a share nine times in ten, but another choice of orbitals often changes a share by 10 to 60% of itself, and typically moves a centre by 0.1 eV, or by 0.3 for an early metal's d and 0.7 for a metal's p."}, "notes": ["Our DFT code projects the states on free atoms' orbitals, made orthogonal by Löwdin's method, and our own script averages over energy, so counts and shares are approximate.", "A shell's centre is the mean energy of the middle 80% of its filled states, over all its element's atoms, and its marks are the means around their 10% and 90% points. Its count includes its share of the bonds, so a formally empty shell has one too.", "Energies are from the valence-band top, and states are counted down to −12 eV, or −17 for Se 4p and Cl 3p. A shell may have gaps between its marks, so its centre is a mean and needn't be a level. Weight in a distant band can pull a mark far out, and the centre too.", "The shares of the highest filled and the lowest empty state are means over any states that are degenerate with them. Those within 0.3 eV can differ, since a flatter band nearby can outweigh that state.", "The rest of the states lies in shells that aren't named, such as most elements' outer s, or in no orbital, as between the atoms. Most metals' empty p shells aren't projected on, so their neighbours' counts and shares take in part of that weight.", "These states are calculated without spin–orbit coupling, which would split Re 5d and Se 4p.", "The remaining notes are on the crystal's structure and ground state.", "The gap in r²SCAN+rVV10 is typically 20 to 30% too narrow, by our tests."], "structure": {"cell": {"a": 6.611, "b": 6.654, "c": 8.84, "alpha": 76.84, "beta": 70.09, "gamma": 86.27}, "sites": [["Re", "2i", 0.1071, 0.2464, 0.4635], ["Re", "2i", 0.1588, 0.6277, 0.2831], ["Re", "2i", 0.2249, 0.538, 0.5695], ["Se", "2i", 0.0423, 0.3377, 0.1904], ["Se", "2i", 0.1699, 0.1732, 0.7367], ["Se", "2i", 0.2851, 0.8993, 0.393], ["Se", "2i", 0.4764, 0.4066, 0.3109], ["Cl", "2i", 0.3586, 0.7896, 0.0114]], "relaxed_in": "r²SCAN+rVV10", "starting_structure": "a calculated one from the Materials Project"}, "values": {"filled_shells": {"Re 5d": {"electrons_per_atom": 5.6, "centre_eV": -3.24, "lower_mark_eV": -5.9, "upper_mark_eV": -0.8}, "Se 4p": {"electrons_per_atom": 4.3, "centre_eV": -3.27, "lower_mark_eV": -6.0, "upper_mark_eV": -0.8}, "Cl 3p": {"electrons_per_atom": 5.4, "centre_eV": -2.6, "lower_mark_eV": -4.6, "upper_mark_eV": -0.7}}, "shares_within_0.3_eV_of_the_valence_band_top_percent": {"Se 4p": 45, "Re 5d": 39, "Cl 3p": 14, "the rest": 3}, "shares_within_0.3_eV_of_the_conduction_band_bottom_percent": {"Re 5d": 73, "Se 4p": 18, "Cl 3p": 2, "the rest": 7}, "shares_of_the_highest_filled_state_percent": {"Se 4p": 64, "Cl 3p": 18, "Re 5d": 17, "the rest": 2}, "shares_of_the_lowest_empty_state_percent": {"Re 5d": 71, "Se 4p": 22, "Cl 3p": 1, "the rest": 7}}, "ground_state": {"method": "r²SCAN+rVV10", "program": "our DFT code", "energy_above_hull_meV_per_atom": 0, "magnetic_order": "none"}, "run_times": {"this_property": ["Our DFT code, r²SCAN+rVV10 single point with density of states (16 atoms, 48 k-points, 567-point k-mesh for the density of states): 71 s on 16 vCPUs (AMD EPYC)."]}}